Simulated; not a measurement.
{"formula": "Ti2AlN", "space_group": "R3m", "property": "vacancy", "of": {"defect": "N vacancy", "charge": 0}, "method": {"name": "r²SCAN supercell, relaxed in a fixed cell", "program": "dft", "known_error": "In 25 pure metals the vacancy's energy was 0.3 eV from the measured one on average and up to 1.1 eV off; no alloy or metallic compound was checked, and of magnetic compounds only two oxides, whose O vacancies were 0.3 and 0.9 eV too high."}, "notes": ["It is in a supercell of 64 atoms that repeats every 9.7 Å.", "In the compound the chemical potential of N is at most its element's, and wherever it is lower, the vacancy costs less by as much."], "caution": "The crystal's structure or ground state is in some doubt; see the notes after the results.", "structure": {"cell": {"a": 2.968, "c": 20.575}, "sites": [["Ti", "3a", 0, 0, 0], ["Ti", "3a", 0, 0, 0.2196], ["Al", "3a", 0, 0, 0.4425], ["N", "3a", 0, 0, 0.6105]], "relaxed_in": "r²SCAN", "starting_structure": "a calculated one from the Alexandria database"}, "values": {"formation_energy_with_its_atom_put_in_its_element_eV": 4.96, "the_same_with_no_atom_moved_eV": 5.06, "element_as": "N₂ molecules", "change_of_net_moment_muB": 0.0}, "ground_state": {"method": "r²SCAN", "program": "dft", "energy_above_hull_meV_per_atom": 25, "magnetic_order": "none"}, "notes_on_the_results": {"notes": ["Relaxing moves the nearest atoms: 6 Ti by 0.04 Å outwards.", "A learned potential (PET-OMat) gave DFT its first guess, and found no other low minimum by pushing the atoms around this vacancy.", "The remaining notes are on the crystal's structure and ground state.", "The crystal lies 25 meV per atom above another structure of this formula, one from the Materials Project in space group P6_3/mmc."]}, "run_times": {"this_property": ["The learned potential PET-OMat, relaxations of a supercell with a vacancy (63 atoms, 1 defect position): 31 s on 16 vCPUs (AMD EPYC).", "r²SCAN relaxation in a fixed cell, 2 runs (3×3×3 k-mesh): 27 s (63 atoms, 4 steps) and 50 s (64 atoms, 5 steps) on 16 vCPUs (AMD EPYC).", "r²SCAN single point, 5 runs: from 11 s (63 atoms, 3×3×3 k-mesh) to 58 s (63 atoms, 175 k-points) on 16 vCPUs (AMD EPYC), summing to 3.1 min.", "r²SCAN single point (4 atoms, 432 k-points): 6 s on 4 vCPUs (AMD EPYC).", "Together these used 79 vCPU-minutes.", "Its runs, timed or not, include those on the perfect crystal, but not any shared ones behind its element's energy."]}}